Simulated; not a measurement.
{"formula": "K2BaUTe4", "space_group": "P2/m", "property": "altermagnetism and spin splitting", "method": {"name": "r²SCAN+rVV10", "program": "dft", "known_error": "Its classing of a given order agreed with a second analysis for all 137 antiferromagnets in our tests, so it is as sure as the calculated order and structure."}, "notes": ["The values leave out spin–orbit coupling.", "The remaining notes are on the crystal's structure and ground state.", "A partly filled 5f shell has several states in r²SCAN, and a calculation can end in one that is up to 0.1 eV per atom above the lowest, with another gap and another ranking of the magnetic orders.", "The moments on uranium are the spins alone, without the orbital moment, which opposes the spin and is usually as large or larger. The real moments on uranium, and their order, may be quite different, or they may vanish.", "Spin–orbit coupling, which is left out, splits the 5f bands of uranium, and may change the band gap markedly.", "r²SCAN+rVV10 can choose the wrong magnetic order, or give one to a crystal that really has none."], "caution": "The crystal's structure or ground state is in some doubt; see the notes after the results.", "values": {"is_altermagnet": false, "largest_spin_moment_within_a_sphere_μB": 2.19}, "structure": {"cell": {"a": 8.327, "b": 4.717, "c": 8.46, "beta": 108.46}, "sites": [["K", "1a", 0, 0, 0], ["K", "1e", 0.5, 0.5, 0], ["Ba", "1f", 0, 0.5, 0.5], ["U", "1g", 0.5, 0, 0.5], ["Te", "2m", 0.2766, 0, 0.7225], ["Te", "2n", 0.2857, 0.5, 0.2854]], "relaxed_in": "r²SCAN+rVV10", "starting_structure": "a calculated one from the Alexandria database"}, "ground_state": {"method": "r²SCAN+rVV10", "program": "dft", "energy_above_hull_meV_per_atom": 29, "magnetic_order": "antiferromagnetic"}, "notes_on_the_results": {"notes": ["In the calculated order, spins are parallel out to 4.72 Å, and opposed in all of the U–U pairs at 8.33 Å and in all at 8.46 Å. The real crystal's pattern can be another.", "It isn't an altermagnet, since a translation takes one spin's atoms to the other's, which makes the two spins' bands the same at every k-point. None of the orders that were searched is one.", "The remaining notes are on the crystal's structure and ground state.", "In r²SCAN+rVV10, a gap as narrow as this crystal's is often half the real one, or less."]}}